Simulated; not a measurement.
{"formula": "Lu2O3", "space_group": "Ia-3", "property": "point defect", "of": {"defect": "Cl on O's site"}, "method": {"name": "r²SCAN supercell at one k-point, searched from several starting structures in PBEsol, corrected for its size, and set against HSE06's band edges", "program": "VASP 6.6.1, with our DFT code for the band edges and the permittivity, and pydefect 0.10.1 for the correction", "known_error": "Twenty donors' levels were 0.15 eV from measured ones on average, but the seven deeper than 0.1 eV were 0.4 off and the worst 1.4; formation energies were 0.5 eV off for Schottky and Frenkel pairs, nearly all in halides, and a like calculation of neutral oxygen vacancies was 0.8 eV off."}, "notes": ["The remaining notes are on the crystal's structure and ground state.", "The gap in r²SCAN is typically 20 to 30% too narrow, by our tests."], "caution": "Some of these results are doubtful; see the notes after them.", "values": {"host_band_gap_eV": 5.36, "stable_charges": null, "transition_levels": [{"charges": "+1/0", "above_valence_band_eV": null, "below_conduction_band_eV": null}, {"charges": "0/-1", "above_valence_band_eV": null, "below_conduction_band_eV": null}], "formation_energy_with_fermi_level_at_valence_band_top_eV": {"+1": -2.37, "0": null, "-1": 7.64}, "formation_energy_with_fermi_level_in_mid_gap_eV": 0.31, "growth_for_these_energies": {"favours_the_defect": "most", "chemical_potentials_from_elements_at_0_K_eV": {"Cl": -3.73, "O": -6.43}, "in_equilibrium_with": ["elemental Lu", "solid LuOCl (structure by analogy)"]}, "unpaired_electrons": {"+1": 0, "0": 1, "-1": 0}}, "structure": {"cell": {"a": 10.359}, "sites": [["Lu", "8a", 0, 0, 0], ["Lu", "24d", 0.2831, 0, 0.25], ["O", "48e", 0.0975, 0.1417, 0.6299]], "relaxed_in": "r²SCAN", "starting_structure": "a calculated one from the Materials Project"}, "ground_state": {"method": "r²SCAN", "program": "our DFT code", "energy_above_hull_meV_per_atom": 0, "magnetic_order": "none"}, "notes_on_the_results": {"notes": ["Charges from +1 to −1 were calculated, in a supercell of 80 atoms whose images lie 10.4 Å apart. There, at one mean-value k-point, away from Γ, VASP relaxed 15 defect structures with PBEsol, and then, with r²SCAN, the best at each charge that the defect held. A relaxation stops, often at its first step in the second functional, once it is predicted to gain under 4 meV more in the first or 8 meV in the second, and that gain is counted. One that runs out of steps may have up to 50 meV left. The size correction (after Kumagai and Oba) uses a static permittivity of 12.6.", "Aligned by the mean electrostatic potential, HSE06's valence-band top lies 0.98 eV below r²SCAN's, and its conduction-band bottom 0.27 eV above r²SCAN's, whose gap is 4.10 eV with the supercell's settings. Unless it is said below, a deep level stays put while those edges move, so its depth changes by that edge's shift.", "With r²SCAN, VASP also ran the states that are stable or nearly so in a larger supercell, of 160 atoms whose images lie 14.6 Å apart, but not every run there finished and came to rest. So they all keep the first cell's energies.", "The charges' crossing (+1/−1) lies 5.01 eV above the valence-band top.", "At a charge of +1, it has 4 Lu at 2.45 to 2.69 Å and 3 O at 2.79 to 2.99 Å, where O had 4 Lu at 2.19 to 2.29 Å and 2 O at 2.87 Å, and lies 0.3 Å off the site. At a charge of −1, it has 4 Lu at 2.47 to 2.66 Å and 5 O at 2.82 to 3.01 Å, where O had 4 Lu at 2.19 to 2.29 Å and 4 O at 2.86 to 3.02 Å, and lies 0.3 Å off the site. At a charge of 0 the defect has the localised electron. It is shared by two Lu, which close from 3.64 to 3.42 Å and hold 27% and 14% of its orbital.", "The following capture's numbers are only for information, and aren't settled, since the energy of one of its two charges isn't. At a charge of 0 the defect can capture a hole from the valence-band top, which frees 4.74 eV. The atoms then move, by 4.0 amu^½ Å in mass-weighted distance, and give 1.27 eV to phonons, so the emission peaks at 3.47 eV. Of that relaxation, 0.31 eV is the correction for the cell's size, mostly for the ions' polarisation beyond it. The motion and its forces are only those within the cell. By the forces that set off that motion, the phonons' mean energy is 47 meV, and so the Huang–Rhys factor is 27. That makes the band 0.57 eV wide at half its height in the cold, and 0.68 eV at 300 K. The two states' parabolas cross 2.4 eV up, which is the classical barrier to capture without light. Any error in HSE06's gap passes into these energies.", "At a charge of 0 the electron is loosely trapped. In our tests such ones came out up to 1.1 eV deeper than in HSE06, so that charge's energy and levels aren't settled.", "These numbers aren't settled, and are only for information. The charges that came out stable are +1, 0 and −1. With the Fermi level at the valence-band top, the formation energy came out at 2.37 eV at a charge of 0. A localised carrier's energy is from an orbital of the distorted cell without it, and moves with its band edge from r²SCAN to HSE06. Counted from the valence-band top, the runs put the level (+1/0) at 4.74 eV and the level (0/−1) at 5.27 eV.", "Cl₂ and O₂ are taken as no richer than at 1000 K and 1 bar, and all else is at 0 K. With the Fermi level less than 2.37 eV above the valence-band top its energy is below zero, so it would form until it had pushed the Fermi level back.", "Only the nearest neighbours are listed, so longer bonds may be left out. HSE06 often makes so wide a gap too narrow, by a few tenths of an eV or, in the widest, by over 2 eV, so levels may lie further from one edge or both than is given, and one just inside the true gap may be missed. The edges' error also passes into the formation energies of charged states, and of those with a shallow or localised carrier.", "The remaining notes are on the crystal's structure and ground state.", "Only estimates put some other structures of this formula higher, so one may still be lower. They rest partly on a stored DFT result in our DFT code's r²SCAN+rVV10, shifted by a fit to the scale of our DFT code's r²SCAN, and partly on a structure that a learned potential relaxed, and DFT didn't."]}, "run_times": {"this_property": ["Our DFT code, r²SCAN single point (40 atoms, 3×3×3 k-mesh): 17 s on 4 vCPUs (AMD EPYC).", "Our DFT code, HSE06 single point with band energies (40 atoms, 3×3×3 k-mesh, bands at 3 k-points): 3.6 min on 32 vCPUs (AMD EPYC).", "Our DFT code, r²SCAN single point with band energies (40 atoms, 32 k-points, bands at 4 k-points): 18 s on 4 vCPUs (AMD EPYC).", "Our DFT code, r²SCAN DFPT Γ-point phonons, permittivity and Born charges with their ground state (40 atoms, 3×3×3 k-mesh, further k-points of its own for the field's response): 3.4 min on 16 vCPUs (AMD EPYC).", "pydefect, finite-size charge corrections, 20 runs: 2 to 4 s each on 4 vCPUs, summing to 54 s.", "Its runs, timed or not, include those on the perfect crystal, and any on an element, but not those behind its hull of competing phases."]}}